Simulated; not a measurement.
{"formula": "Zr2AgC", "space_group": "R-3m", "property": "Bader charges", "method": {"name": "r²SCAN, with Bader's analysis of the density", "program": "our DFT code", "known_error": "In our tests on over 100 crystals, our DFT code's and VASP's mean charges of an element differed by 0.01 e in the median, and by about 0.3 e at most, in perchlorates, where our DFT code's match a calculation with all the electrons."}, "notes": ["A Bader charge is not an oxidation state: in a salt it's usually smaller, and in an alloy it also counts how the atoms share the space.", "Our own script averages the atoms' charges, and gives any maximum of the density on a bond between two like atoms of a non-metal or metalloid to those atoms.", "Electrons between the atoms, as in an electride, count as an atom's unless the density has a maximum there."], "caution": "The crystal's structure or ground state is in some doubt; see the notes after the results.", "values": {"mean_charges_e": {"Zr": 1.61, "Ag": -1.01, "C": -2.2}, "mean_basin_volumes_Å3": {"Zr": 14.5, "Ag": 26.0, "C": 14.6}}, "structure": {"cell": {"a": 3.319, "c": 21.893}, "sites": [["Zr", "6c", 0, 0, 0.2247], ["Ag", "3a", 0, 0, 0], ["C", "3b", 0, 0, 0.5]], "relaxed_in": "r²SCAN", "starting_structure": "a calculated one from the Alexandria database"}, "ground_state": {"method": "r²SCAN", "program": "our DFT code", "energy_above_hull_meV_per_atom": 73, "magnetic_order": "ferromagnetic", "kind_of_order_is_decided_in_this_method": false}, "notes_on_the_results": {"notes": ["The remaining notes are on the crystal's structure and ground state.", "Another structure of this formula, one from OQMD in space group Cmcm, lies 71 meV per atom below the crystal.", "The magnetic order is undecided, since a rougher run with opposed spins, which are slight within the atomic spheres, ended near or below parallel spins and wasn't followed up. DFT often gives a metal weak moments that the real one lacks, so this one's may not be real."]}, "run_times": {"this_property": ["Our DFT code, r²SCAN single point with Bader charges (4 atoms, 3,200 k-points, spin-polarised): 31 s on 16 vCPUs (Intel Xeon)."]}}